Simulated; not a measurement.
{"material": "amorphous In₇₇Sn₁₇Ga₆ oxide", "family": "amorphous oxide semiconductors", "design": {"base": "In", "second": "Sn", "second_percent": 17, "third": "Ga", "third_percent": 6, "fourth": null, "fourth_percent": 0}, "nominal_atomic_percent": {"Ga": 2.32, "In": 29.79, "O": 61.32, "Sn": 6.58}, "method": "One cell of this glass, which learned potentials quenched from the melt and DFT then relaxed. One cell's values scatter about the glass's. Springs kept the hot anions from pairing. So fast a quench leaves more disorder than a real glass has, and the composition may really crystallise or unmix. VASP then calculated the cells in r²SCAN+rVV10 at one k-point, without spin. A cell counts as relaxed if no force is over 0.15 eV/Å. A learned potential proposes how the ions follow a strain or a field, and directions in which it slides are pinned. That can leave one cell's modulus a fifth too high. The moduli are Voigt's averages, an upper bound. Neighbours are counted within 1.32 times the cation's usual distance to its three nearest anions, and their means are over the cations. The mean bond length averages each kind of bond's median. The formation energy is from the elements' crystals and molecules, whose runs had their own cutoff and k-meshes, with no correction. The electrons' responses are plain r²SCAN's. ε∞ is from our DFT code, by perturbation theory on a 3×3×3 mesh, with the cells as VASP had relaxed them. The ions' part of κ is VASP's, with Born charges from a finite field at one k-point. The spectrum is VASP's, of independent electrons on a 3×3×3 mesh, with the empty bands raised by HSE06's shift. Tauc's line is fitted where α is 30,000 to 200,000 per cm, and no gap is given where it ends well below the cells' lowest transitions. The index is at 633 nm, from our DFT code's ε∞, with that spectrum's dispersion.", "check_against_measurements": {"summary": "Against measurements on dense films and bulk glasses of oxides and oxynitrides, this method's mean error, and its root-mean-square error in a change, were: density 1% low and 5% (45 cases); Young's modulus 18% low and 21% (29 cases); index 1% high and 3% (34 cases); dielectric constant κ 3% low and 37% (76 cases); Tauc gap 13% low and 23% (31 cases, and 1 with no value). Over amorphous materials of all sorts, they were 1% high and 2% for 50 bond lengths, and 1% high and 13% for 53 coordination numbers. No formation energy or thermal conductivity was compared. Those cases had ε∞ from VASP's finite field at one k-point, so the index and κ with our DFT code's ε∞ haven't been compared with measurements.", "properties": {"density": {"bar": "met", "least_change_taken_as_resolved": "12%"}, "Young's modulus": {"bar": "missed, with an error in a change of 21% (23% among films), against a bar of 11% and 64% for predicting no change", "least_change_taken_as_resolved": "26%"}, "refractive index": {"bar": "missed, with an error in a change of 4.1% among films, against a bar of 3.5% and 19% for predicting no change", "least_change_taken_as_resolved": "7%"}, "dielectric constant κ": {"bar": "missed, with an error in a change of 37% (45% among films), against a bar of 15% and 90% for predicting no change", "least_change_taken_as_resolved": "57%"}, "mean bond length": {"bar": "missed, with an error in a change of 2.7% among films, against a bar of 2% and 22% for predicting no change", "least_change_taken_as_resolved": "4%"}, "mean coordination number": {"bar": "missed, with an error in a change of 13% (15% among films), against a bar of 10% and 69% for predicting no change", "least_change_taken_as_resolved": "17%"}}}, "atoms_in_the_cell": {"Ga": 3, "In": 29, "O": 60, "Sn": 6}, "density_g_per_cm3": 6.727, "youngs_modulus_gpa": 95.421, "mean_coordination": 5.579, "mean_bond_length_angstrom": 2.119, "formation_energy_ev_per_atom": -1.794, "static_dielectric_constant": 20.207, "refractive_index": 2.177, "bulk_modulus_gpa": 73.533, "shear_modulus_gpa": 37.166, "electronic_dielectric_constant": 4.447, "hse06_gap_between_levels_at_gamma_ev": 2.31, "failures": [], "structure_from_the_learned_potential": {"cubic_cell_side_angstrom": 10.906, "positions_angstrom": {"Ga": [[1.89, 8.242, 1.822], [4.324, 5.625, 1.671], [5.018, 10.596, 7.081]], "In": [[2.719, 7.008, 4.752], [1.751, 10.831, 8.11], [8.584, 6.282, 7.903], [5.143, 5.261, 9.413], [10.594, 10.61, 2.809], [10.683, 8.936, 10.522], [10.586, 3.155, 7.809], [10.02, 5.681, 10.714], [10.604, 2.778, 1.173], [1.671, 6.594, 8.342], [2.84, 3.508, 7.251], [9.608, 7.618, 2.547], [7.283, 5.406, 2.129], [7.674, 8.587, 5.427], [7.976, 3.181, 9.776], [4.892, 1.641, 9.695], [5.241, 8.821, 2.3], [5.029, 7.755, 7.353], [9.347, 5.086, 4.835], [2.58, 10.442, 4.519], [0.691, 2.198, 4.756], [7.92, 10.862, 0.803], [5.85, 2.486, 1.624], [8.459, 1.969, 3.761], [7.057, 7.936, 10.626], [9.001, 10.706, 8.28], [6.515, 2.815, 6.755], [2.603, 0.548, 1.256], [2.606, 3.636, 10.896]], "O": [[4.128, 10.546, 2.881], [8.443, 9.567, 9.94], [8.85, 1.858, 8.283], [7.037, 1.393, 5.294], [10.328, 3.5, 5.793], [1.825, 8.284, 9.526], [1.829, 8.647, 3.742], [3.632, 5.505, 10.84], [8.217, 3.956, 3.34], [2.741, 6.601, 2.462], [1.355, 1.99, 0.26], [8.499, 6.715, 1.002], [5.21, 7.992, 9.479], [2.255, 5.011, 4.603], [1.151, 10.201, 6.112], [6.277, 9.597, 0.7], [5.916, 4.39, 0.904], [9.662, 6.777, 6.173], [3.636, 9.557, 7.801], [9.383, 4.534, 8.826], [8.977, 3.93, 0.525], [3.803, 6.125, 7.951], [3.229, 0.084, 9.93], [2.662, 2.497, 5.372], [6.361, 9.426, 6.955], [6.892, 6.926, 6.677], [0.3, 3.392, 3.071], [7.67, 6.604, 4.013], [3.091, 4.041, 2.222], [1.113, 9.941, 1.241], [9.353, 9.435, 1.526], [4.958, 2.263, 3.513], [6.97, 0.958, 2.547], [6.306, 3.646, 8.695], [3.497, 8.749, 0.997], [7.583, 4.488, 6.037], [6.489, 9.471, 3.938], [0.004, 10.446, 9.101], [4.817, 4.072, 6.008], [9.799, 8.91, 4.196], [10.002, 0.867, 4.497], [1.296, 4.594, 8.179], [4.689, 7.225, 5.277], [9.166, 9.333, 6.776], [5.518, 1.238, 7.818], [0.334, 7.428, 1.096], [1.548, 0.796, 3.241], [4.081, 1.974, 0.682], [10.257, 7.122, 9.224], [5.209, 5.071, 3.501], [1.497, 7.44, 6.416], [0.792, 4.708, 0.687], [1.357, 1.905, 7.631], [5.715, 6.932, 1.603], [10.675, 6.095, 3.502], [6.838, 1.614, 10.729], [3.72, 3.302, 9.122], [7.146, 6.212, 9.468], [9.434, 1.203, 1.746], [4.281, 0.136, 5.49]], "Sn": [[1.312, 5.082, 2.681], [3.796, 3.695, 4.193], [6.141, 5.698, 5.207], [5.681, 0.444, 4.073], [10.812, 8.547, 5.905], [3.615, 9.017, 9.935]]}}, "structure_relaxed_by_dft": {"cubic_cell_side_angstrom": 10.876, "positions_angstrom": {"Ga": [[1.862, 8.21, 1.814], [4.308, 5.609, 1.653], [5.02, 10.564, 7.07]], "In": [[2.715, 6.996, 4.751], [1.75, 10.78, 8.09], [8.569, 6.243, 7.864], [5.127, 5.262, 9.396], [10.553, 10.577, 2.802], [10.639, 8.923, 10.488], [10.584, 3.124, 7.845], [9.995, 5.689, 10.685], [10.548, 2.799, 1.187], [1.637, 6.573, 8.358], [2.863, 3.543, 7.243], [9.537, 7.589, 2.561], [7.283, 5.362, 2.062], [7.667, 8.564, 5.4], [7.935, 3.207, 9.767], [4.864, 1.616, 9.676], [5.224, 8.781, 2.289], [5.008, 7.711, 7.313], [9.368, 5.046, 4.818], [2.567, 10.416, 4.493], [0.7, 2.179, 4.776], [7.874, 10.831, 0.789], [5.818, 2.489, 1.612], [8.428, 1.957, 3.734], [7.033, 7.913, 10.584], [8.933, 10.679, 8.243], [6.553, 2.806, 6.749], [2.576, 0.569, 1.244], [2.561, 3.653, 10.818]], "O": [[4.104, 10.509, 2.86], [8.4, 9.542, 9.909], [8.794, 1.867, 8.255], [7.015, 1.382, 5.274], [10.358, 3.505, 5.832], [1.816, 8.282, 9.511], [1.778, 8.621, 3.739], [3.583, 5.522, 10.794], [8.173, 3.945, 3.338], [2.74, 6.587, 2.475], [1.315, 2.002, 0.244], [8.473, 6.717, 0.974], [5.178, 7.891, 9.448], [2.257, 4.993, 4.617], [1.15, 10.174, 6.092], [6.207, 9.584, 0.659], [5.877, 4.38, 0.84], [9.666, 6.735, 6.149], [3.636, 9.51, 7.785], [9.384, 4.517, 8.836], [8.904, 3.961, 0.569], [3.765, 6.069, 7.889], [3.233, 0.073, 9.917], [2.681, 2.495, 5.378], [6.374, 9.394, 6.962], [6.878, 6.904, 6.644], [0.267, 3.395, 3.101], [7.679, 6.599, 3.96], [3.077, 4.026, 2.215], [1.096, 9.919, 1.227], [9.293, 9.406, 1.529], [4.933, 2.246, 3.493], [6.941, 0.95, 2.525], [6.308, 3.683, 8.642], [3.482, 8.686, 1.002], [7.616, 4.484, 6.02], [6.475, 9.436, 3.916], [10.856, 10.42, 9.051], [4.859, 4.076, 5.97], [9.754, 8.893, 4.196], [9.967, 0.865, 4.492], [1.321, 4.552, 8.287], [4.699, 7.211, 5.225], [9.148, 9.276, 6.778], [5.498, 1.252, 7.793], [0.305, 7.403, 1.089], [1.539, 0.817, 3.225], [4.043, 1.99, 0.682], [10.256, 7.11, 9.17], [5.219, 5.046, 3.457], [1.508, 7.418, 6.424], [0.772, 4.705, 0.707], [1.39, 1.895, 7.623], [5.719, 6.906, 1.567], [10.668, 6.101, 3.504], [6.811, 1.618, 10.692], [3.741, 3.298, 9.101], [7.157, 6.185, 9.439], [9.4, 1.199, 1.729], [4.273, 0.101, 5.472]], "Sn": [[1.316, 5.064, 2.694], [3.802, 3.689, 4.186], [6.163, 5.672, 5.161], [5.66, 0.433, 4.052], [10.791, 8.513, 5.889], [3.619, 8.973, 9.921]]}}, "run_times": ["r²SCAN response to a field in our DFT code, 4 runs (98 to 101 atoms): 32 s each on one H100."]}